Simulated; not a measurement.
{"formula": "LaAuH", "space_group": "P4/nmm", "property": "plasma frequency and Fermi velocity", "method": {"name": "r²SCAN", "program": "The DFT code and BoltzTraP2 26.3.1", "known_error": "In our tests on 28 metals, its plasma frequencies missed the measured ones by 13% in the median and were mostly too high, most of all in the magnets Fe and FeSn, at 1.7 and 2.6 times the measured."}, "notes": ["BoltzTraP2 interpolated the bands from 175 irreducible k-points. The sums over the Fermi surface are at 300 K, without spin–orbit coupling. The plasma frequency is Drude's, unscreened. All electrons are taken to have one mean free path λ, which isn't calculated. Correlations that make electrons heavier are left out."], "values": {"plasma_frequency_eV": 3.86, "rms_fermi_velocity_1e5_m_per_s": 4.57, "resistivity_times_mean_free_path_1e-16_ohm_m2": 16.6, "lowest_plasma_frequency_eV": 3.85, "highest_plasma_frequency_eV": 3.86, "resistivity_times_mean_free_path_along_best_axis_1e-16_ohm_m2": 15.8, "resistivity_times_mean_free_path_along_worst_axis_1e-16_ohm_m2": 18.7}, "structure": {"origin_choice": 2, "cell": {"a": 3.958, "c": 7.432}, "sites": [["La", "2c", 0.25, 0.25, 0.1915], ["Au", "2c", 0.25, 0.25, 0.611], ["H", "2a", 0.75, 0.25, 0]], "relaxed_in": "r²SCAN", "starting_structure": "a calculated one from the Open Quantum Materials Database"}, "ground_state": {"method": "r²SCAN", "program": "dft", "energy_above_hull_meV_per_atom": 0, "magnetic_order": "none"}, "notes_on_the_results": {"notes": ["The plasma frequency is 3.85 eV in the ab plane and 3.86 along c, with a root mean square of 3.86. On their own k-mesh, these sums have 0.53 states per eV and atom at the Fermi level.", "The resistivity times λ is 15.8 × 10⁻¹⁶ Ω m² in the ab plane and 18.7 along c, with a harmonic mean of 16.6."]}, "run_times": {"this_property": ["r²SCAN single point with band energies, 2 runs (6 atoms, 384 k-points): 6 s (bands at 175 k-points) and 20 s (bands at 75 k-points) on 4 vCPUs.", "r²SCAN single point with band energies (6 atoms, 384 k-points, bands at 320 k-points): 9 s on 16 vCPUs (Intel Xeon).", "BoltzTraP2, band interpolation and Boltzmann transport, 2 runs (6 atoms, 4 bands): 5 s (175 irreducible k-points) and 6 s (75 irreducible k-points) on 4 vCPUs (AMD EPYC).", "Together these used 4.9 vCPU-minutes."]}}